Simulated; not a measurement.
{"formula": "Cs2HgSn3S8", "space_group": "P2_12_12_1", "property": "the gap in a hybrid whose share of exact exchange follows the crystal's screening", "method": {"name": "a dielectric-dependent hybrid, starting from the crystal as relaxed in r²SCAN+rVV10", "program": "dft", "run_in": "DD-r²SCANH with spin–orbit coupling", "in_general": "DD-r²SCANH is r²SCAN with a share 1/ε∞ of exact exchange at every range. Elements beyond Ni bring spin–orbit coupling, except beside some lanthanides. Zero-point motion, narrowing wide gaps by up to 1 eV, is omitted. Allowing for both, over 39 solids (Riemelmoser et al., 2026, Nat. Commun. 17, 8323) its mean error was 0.1 eV for gaps under 4.5 eV and 0.4 above. HSE06 rivals it only below 2 eV. The DFT code gives the permittivity and the levels, and our own scripts find the band edges among them.", "caveats": ["This hybrid has no fitted number, but its authors chose r²SCAN as its base by agreement with measured band gaps, and this crystal may have been among those compared."]}, "values": {"band_gap_by_DD-r²SCANH_in_eV": 3.26, "excess_of_the_least_direct_gap_over_the_band_gap_by_DD-r²SCANH_in_eV": 0, "electronic_permittivity_by_r²SCAN": 4.73}, "structure": {"cell": {"a": 7.676, "b": 12.216, "c": 17.966}, "sites": [["Cs", "4a", 0.2353, 0.1836, 0.1594], ["Cs", "4a", 0.2468, 0.1297, 0.5515], ["Hg", "4a", 0.0262, 0.9956, 0.3488], ["Sn", "4a", 0.0147, 0.4787, 0.653], ["Sn", "4a", 0.2318, 0.4242, 0.9845], ["Sn", "4a", 0.2364, 0.4487, 0.322], ["S", "4a", 0.0059, 0.1013, 0.7385], ["S", "4a", 0.0018, 0.614, 0.5518], ["S", "4a", 0.0246, 0.8815, 0.2283], ["S", "4a", 0.0334, 0.8687, 0.4617], ["S", "4a", 0.2305, 0.8625, 0.8528], ["S", "4a", 0.2316, 0.6282, 0.1594], ["S", "4a", 0.2365, 0.6178, 0.9506], ["S", "4a", 0.2421, 0.6422, 0.3575]], "relaxed_in": "r²SCAN+rVV10", "starting_structure": "a measured one from the Crystallography Open Database"}, "notes_on_the_results": {"notes": ["The DFT code calculated the crystal as relaxed in r²SCAN+rVV10, with no atom moved, in the dielectric-dependent hybrid DD-r²SCANH, which here is r²SCAN with 21.1% exact exchange at every range.", "That share is the inverse of the electronic permittivity, which by perturbation theory in r²SCAN is 4.73, the mean of the principal values 4.29, 4.80 and 5.12.", "Band gap in DD-r²SCANH, with spin–orbit coupling: 3.26 eV, direct, at Γ. Without the coupling the band gap is 3.27 eV."]}, "run_times": {"this_calculation": ["r²SCAN DFPT permittivity and Born charges with their ground state (56 atoms, 12 k-points, further k-points of its own for the field's response): 8.0 min on 16 vCPUs (Intel Xeon).", "r²SCAN-based global hybrid single point with band energies (56 atoms, 4 k-points, bands at 6 k-points): 64 min on 32 vCPUs (AMD EPYC).", "r²SCAN+SOC single point with band energies (56 atoms, 4 k-points, with a search for the band edges over many further k-points): 3.6 min on 16 vCPUs (AMD EPYC).", "r²SCAN-based global hybrid+SOC single point (56 atoms, 4 k-points): 68 min on 32 vCPUs (AMD EPYC).", "Together these used 73 vCPU-hours."]}}